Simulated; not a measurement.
{"property": "migration barrier of a dopant or an impurity", "host": "ZrO2", "host_structure": "tetragonal", "guest": "H", "defect": "interstitial H", "charge": -1, "unpaired_electrons": 0, "choice_of_charge": "A rough first look in r²SCAN tried the charges +1 and −1. This one was taken as the lowest of those over part of the gap. It needn't be the stable one at a given Fermi level.", "definition": "The highest point of the lowest path that was found on which the guest can travel without end in at least one direction, counted from the defect's lowest form (a form is a relaxed local minimum), at a fixed charge and spin. As for diffusion in equilibrium, the path needn't pass through that form, though a guest that starts there has to get out of it first. The guest may take a host atom's site while that atom stays beside it (within 3.3 Å for the lowest form, unless the path has a lower one, and about 4.7 Å on the way, or 0.3 Å more in the larger cell). It leaves out the energy to form the defect, and any trapping at others.", "method": "Plane-wave PAW DFT in our DFT code, on the host's r²SCAN lattice, with the supercell fixed and all atoms free. Forms were relaxed from many starts and joined by climbing-image elastic bands, in r²SCAN at 420 eV, in 96 sites with one mean-value k-point. The search then went on from its low forms and hops in 216 sites with the Γ point. In all it took 41 relaxations and 35 bands in r²SCAN. r²SCAN's barrier is from single points on the deciding structures, at 520 eV with one mean-value k-point. HSE06's adds to each of those the change from r²SCAN to HSE06 in the 96-site cell, where both relaxed the forms and the bands. HSE06 had no search of its own. The barrier has no spin polarisation. Single points at 420 eV, with the searches' k-points, then tested the lowest form and the highest saddle against r²SCAN's triplet and, if that lay under 2.5 eV above, against a start with opposite spins. Warnings about magnetism can come from those. A charged cell has a uniform background, and no correction, which would nearly cancel in a barrier. There is no zero-point, thermal, spin–orbit or added dispersion term.", "known_errors": "Against measured barriers of interstitials, r²SCAN missed 13 in covalent semiconductors, mostly silicon, by 0.11 eV on average (at worst 0.75 too low); 5 of H, Li and He in TiO₂, SnO₂ and In₂O₃ by 0.42 eV on average (at worst 1.15 too low); and 10 loosely measured ones, most in nitrides, by 0.43 eV on average (at worst 1.15 too low). HSE06 did about as well. None was of a halogen or in HfO₂, ZrO₂ or Al₂O₃, and a measured barrier can include trapping or be along a harder direction. The search can miss a lower form or path. A second one, with other random starts and twice the effort, moved 3 of 97 barriers by over 0.1 eV. VASP, on the same structures, came within 0.02 eV of 18 r²SCAN barriers of closed-shell defects in hosts with a gap, on average, and 0.11 at worst.", "migration_barrier_eV": {"r2SCAN": 1.12, "HSE06": 1.07}, "r2SCAN_barrier_is_for_travel": "in all three dimensions", "directions": {"about": "These are r²SCAN's as relaxed, and those by extent count from form A. Directions and planes are in the conventional cell, and stand for their equivalents, which together may span more dimensions than one path does. All but the lowest had a lighter search, and so are upper bounds.", "r2SCAN_barriers_by_extent_of_travel_eV": {"in all three dimensions": 1.11}}, "path": {"about": "Structures and energies here are r²SCAN's as relaxed, before the final single points, and energies count from form A. A letter stands for all of a form's copies by symmetry, and a hop may be taken either way. Up to five of the lowest forms are listed, with those on the path. Other atoms than those named may lie well off their sites.", "forms": {"A": {"r2SCAN_energy_eV": 0.0, "is": "H between the sites. Nearest to the guest are 2 Zr at 2.09 Å and 7 O at 2.16 to 2.49 Å."}, "B": {"r2SCAN_energy_eV": 2.66, "is": "H 0.8 Å from a site of O. Nearest to the guest are 1 O at 1.00 Å and 1 O at 1.50 Å."}}, "hops": [{"hop": 1, "between": ["A", "A"], "largest_moves": "H by 3.3 Å", "r2SCAN_energies_along_it_eV": [0.0, 0.14, 0.5, 0.92, 1.11, 0.92, 0.5, 0.14, 0.0], "is_the_highest": true}], "a_sequence_of_hops_that_repeats": [1], "at_the_highest_saddle": "Nearest to the guest are 2 Zr at 1.89 Å and 2 O at 2.08 Å."}, "r2SCAN_as_relaxed_by_sites_in_the_supercell_eV": {"96": 1.01, "216": 1.11, "96, for the larger cell's form and saddle": 1.01}, "structures": {"about": "The cells are the host's r²SCAN ones. The atoms are those within 4.5 Å of the guest, in Å from it, as r²SCAN relaxed them. The saddle needn't lie beside the lowest form.", "space_group": "P4_2/nmc (137)", "conventional_cell_ang": [[3.601, 0.0, 0.0], [0.0, 3.601, 0.0], [0.0, 0.0, 5.227]], "supercell_ang": [[10.803, 0.0, 10.454], [0.0, 10.803, 10.454], [-10.803, 0.0, 10.454]], "lowest_form": ["H 0.00 0.00 0.00", "Zr -1.64 -1.30 -0.07", "Zr 1.64 -1.30 -0.07", "O 0.00 -1.89 1.05", "O 0.00 -1.43 -1.69", "O -1.97 0.42 -1.16", "O 1.97 0.41 -1.16", "O -1.75 0.31 1.55", "O 1.75 0.31 1.55", "O 0.00 2.27 1.04", "Zr 0.00 0.36 2.63", "O 0.00 2.13 -1.61", "Zr 0.00 0.38 -2.71", "Zr -1.76 2.15 -0.04", "Zr 1.76 2.14 -0.04", "O -1.77 -3.20 -1.03", "O 1.77 -3.20 -1.03", "O 0.00 -1.47 3.61", "O -3.49 -1.49 0.98", "O 3.50 -1.49 0.98", "O -1.80 0.35 -3.71", "O 1.80 0.35 -3.71", "O 0.00 2.14 3.62", "Zr 0.00 -3.28 -2.65", "Zr 0.00 -3.33 2.62", "O -3.56 2.09 0.97", "O 3.56 2.09 0.97", "O -3.66 -1.45 -1.65", "O 3.67 -1.45 -1.65", "O 1.83 -3.53 1.64", "O -1.82 -3.54 1.64", "Zr -3.58 0.31 2.57", "Zr 3.58 0.31 2.57", "O -1.80 3.93 -1.06", "O 1.80 3.93 -1.06"], "highest_saddle": ["H 0.00 0.00 0.00", "Zr -1.02 0.81 1.38", "Zr 1.02 -0.80 -1.38", "O -1.70 -1.03 0.62", "O 1.70 1.03 -0.62", "O -0.90 -0.84 -2.20", "O 0.90 0.84 2.20", "O 0.71 -2.57 -0.24", "O -0.71 2.57 0.24", "O -2.80 0.98 -0.26", "O 2.80 -0.98 0.26", "Zr -2.73 -0.91 -1.24", "Zr 2.73 0.91 1.24", "Zr -0.93 -2.72 1.37", "Zr 0.93 2.73 -1.37", "O -0.92 -0.87 2.98", "O 0.92 0.87 -2.98", "O 0.88 -2.67 2.38", "O -0.88 2.67 -2.38", "O -2.82 0.93 2.42", "O 2.82 -0.93 -2.42", "O 0.92 -2.65 -2.87", "O -0.92 2.65 2.87", "Zr -2.69 2.67 -1.37", "Zr 2.69 -2.67 1.37", "O -2.72 0.93 -2.89", "O 2.72 -0.93 2.89", "O -2.98 -2.78 -0.36", "O 2.98 2.78 0.36", "Zr -0.92 0.91 -3.93", "Zr 0.92 -0.91 3.93"]}, "warnings_in_any_run_including_those_set_aside": {"cutoff_below_recommended": "The cutoff of 420 eV is below the recommended 500 eV."}, "run_times": ["a first look at one charge, with several r²SCAN relaxations side by side, in our DFT code (97 atoms): 272 s on 16 vCPUs (AMD EPYC).", "a stretch of the search, which is many r²SCAN relaxations and elastic bands, in our DFT code, 2 runs (97 to 217 atoms): 1,202 to 3,569 s each on 16 vCPUs (AMD EPYC).", "r²SCAN single point, in our DFT code, 2 runs (97 atoms): 19 to 21 s each on 16 vCPUs (AMD EPYC).", "r²SCAN single point, at the higher cutoff and on the finer mesh, in our DFT code, 2 runs (217 atoms): 57 to 59 s each on 16 vCPUs (AMD EPYC).", "relaxations in r²SCAN and then in HSE06, in our DFT code (97 atoms): 90 s on 16 vCPUs (AMD EPYC).", "elastic bands in r²SCAN and then in HSE06, with their ends' relaxations, in our DFT code (97 atoms): 547 s on 16 vCPUs (AMD EPYC).", "HSE06 single point, in our DFT code (97 atoms): 77 s on 16 vCPUs (AMD EPYC).", "r²SCAN single points that test a closed shell against spin-polarised states, in our DFT code, 3 runs (97 to 217 atoms): 53 to 129 s each on 16 vCPUs (AMD EPYC)."]}